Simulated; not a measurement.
{"material": "amorphous SiO₂/largely crystalline HfO₂ with an oxide layer of 75% Te and 25% La", "family": "dipole layers between amorphous silica and largely crystalline hafnia", "design": {"dopant": "Te", "codopant": "La", "share": 25}, "added_cations_1e14_per_cm2": {"La": 1.81, "Te": 5.44}, "method": "Learned potentials made this structure. NEP89 quenched the two films, and PET-MAD relaxed them, and then, with every mass set to 25 u, melted the middle of the stack at 5000 K, held it at 3200 K for 4.5 ps, cooled it to 1400 K in 9 ps and then to 100 K, and relaxed it. r²SCAN at 500 eV (PAW, Γ point, dipole correction) then relaxed it for up to 12 steps, towards 0.12 eV/Å. Atoms tagged 0 stayed where the potentials put them, and those tagged 2 moved as one body. The undoped stacks' and crystalline oxides' values were calculated beforehand in the DFT code, with the same PAW files. A threshold shift is the vacuum step of a blank, which is the same stack with a layer of HfO₂, less this stack's.", "check_against_measurements": "This method missed its check: for six elements, differences between mean shifts were 0.32 V off, where 0.25 was allowed and predicting no change gives 0.44. That supports a large change's direction, and not its size. The other quantities are unchecked. No measured shift was compared for Te.", "limits": "There is no silicon channel, gate metal or fixed charge, and the layer was put at the interface by hand. The potentials have no explicit long-range electrostatics. PET-MAD's energies favour large dipoles more than r²SCAN's do, so it probably exaggerates differences between layers. The slab's free faces can set its gap. The melt's height is fixed by an assumed volume for each oxide, which the added thickness mostly repeats.", "note": "This is one small glass. Its step scatters from glass to glass by 0.6 to 1.2 V, depending on the layer, so only the mean of many is a prediction. A state's shares are as the DFT code divides it among the atoms, and another division would give other shares.", "zero_of_the_shifts": "The blank only adds HfO₂ to HfO₂, which should shift nothing, yet its vacuum step lies 0.26 ± 0.05 V from that of the stack with no layer, for an unknown cause. So the zero of these shifts is unsure by about that much, and those from the blank were mostly more negative than the measured ones.", "threshold_shift_of_all_cells_V": {"mean": -0.716, "standard_error": 0.081, "cells": 128, "mean_from_the_stack_with_no_layer": -0.451}, "r2SCAN": {"vacuum_step_hafnia_less_silica_eV": 0.241, "slab_gap_eV": 2.697, "highest_filled_state_shares": {"O": 0.94, "Si": 0.0, "Hf": 0.04, "Te": 0.01, "La": 0.0}, "lowest_empty_state_shares": {"O": 0.47, "Si": 0.02, "Hf": 0.0, "Te": 0.49, "La": 0.02}, "threshold_shift_V": -0.975, "largest_force_left_eV_per_angstrom": 0.471, "dopants": {"La": {"effective_coordination_number": 5.73, "oxygen_bond_angstrom": 2.426, "share_of_its_oxygens_on_Si": 0.25, "share_of_its_oxygens_on_Hf": 0.5}, "Te": {"effective_coordination_number": 3.04, "oxygen_bond_angstrom": 1.903, "share_of_its_oxygens_on_Si": 0.24, "share_of_its_oxygens_on_Hf": 0.29}}, "Si_O_Si_bridges": 45, "oxygens_on_one_Si": 6, "O_O_bonds": 0}, "structure_from_the_learned_potentials": {"cell_angstrom": [10.5, 10.5, 30.0], "elements": "O O Si O O O O O O O Si O O O Si Si O O Si Si O O Si Si O O Si O Si Si O Si Si Si Si Si O Si Si O Si O Si O O O O O Si O O O O O O Si O O O O O O O Si O O Si O O O O O O Hf Hf Hf O O O Hf O O O O O Hf O O O Hf Hf Hf O O O Hf O O O O O Hf O O O O O O O Hf O O O O Hf O Hf O O Hf Hf O O O Hf O O O O O Hf O Hf Hf Hf Hf O Hf O O O Hf O Hf Te O O O O O O Te O Te O O La O Te Te O O O O Te O La", "tags": "10100010110100101111011010000011100011111111101011110000100000100001011122112221211122111112122221211212212122121111121221112222222111121112222111111111111111111111111", "positions_angstrom": [[8.423, 8.723, 10.059], [10.096, 2.97, 6.1], [1.083, 9.821, 11.274], [10.276, 7.886, 8.223], [8.275, 9.634, 7.58], [0.673, 5.413, 7.342], [8.183, 4.335, 10.511], [6.567, 9.819, 5.435], [1.353, 6.805, 9.806], [1.378, 0.767, 11.921], [7.968, 6.648, 6.449], [7.274, 5.12, 13.035], [10.433, 0.871, 7.645], [6.603, 4.826, 8.441], [6.864, 6.558, 12.412], [10.237, 1.318, 6.09], [5.085, 3.576, 13.248], [6.245, 1.636, 12.085], [5.167, 2.845, 11.809], [1.757, 4.715, 11.168], [8.426, 7.992, 5.593], [3.847, 2.136, 11.183], [6.39, 4.213, 14.04], [3.906, 7.888, 7.999], [2.64, 6.04, 11.656], [9.047, 0.356, 5.466], [1.273, 0.52, 8.476], [5.052, 3.951, 6.62], [8.095, 9.594, 5.967], [8.754, 8.41, 8.532], [7.264, 3.144, 14.798], [2.606, 7.393, 10.663], [3.183, 2.629, 9.759], [2.573, 0.771, 5.936], [4.541, 2.48, 7.07], [5.128, 10.182, 6.1], [2.218, 8.7, 11.556], [0.548, 2.178, 12.184], [8.701, 8.84, 11.647], [5.658, 7.107, 13.379], [6.742, 4.873, 10.057], [3.515, 4.33, 17.136], [5.103, 6.693, 14.887], [2.663, 4.14, 9.927], [0.207, 4.876, 10.667], [2.347, 10.496, 7.371], [5.766, 5.195, 15.192], [4.578, 6.407, 7.85], [9.637, 3.78, 10.122], [10.067, 2.407, 10.874], [6.493, 6.306, 10.839], [5.635, 3.878, 10.684], [7.896, 7.128, 8.018], [5.435, 1.147, 6.782], [3.135, 2.264, 6.274], [9.962, 4.317, 7.062], [7.805, 10.154, 12.048], [4.354, 2.448, 8.677], [2.32, 7.533, 7.76], [6.473, 6.124, 6.092], [8.878, 5.3, 6.339], [1.109, 0.936, 5.255], [3.822, 7.997, 9.683], [0.96, 6.769, 8.236], [9.624, 3.639, 8.509], [4.681, 8.892, 6.985], [5.628, 5.337, 7.243], [1.921, 1.77, 9.267], [3.78, 10.468, 5.176], [10.231, 9.185, 11.948], [9.849, 9.22, 19.2], [0.909, 9.966, 9.656], [5.753, 5.673, 22.813], [7.008, 2.171, 24.395], [8.709, 3.922, 19.484], [6.011, 2.218, 20.636], [8.476, 5.675, 23.0], [5.754, 2.172, 22.812], [5.716, 0.422, 24.769], [3.333, 7.384, 19.616], [5.714, 7.428, 24.769], [9.83, 0.403, 21.171], [2.347, 2.144, 19.245], [9.894, 5.655, 19.279], [0.461, 3.924, 24.761], [9.592, 7.424, 23.288], [2.141, 9.043, 19.156], [9.837, 7.438, 21.103], [4.892, 2.64, 18.977], [3.239, 0.272, 19.4], [8.635, 0.447, 19.523], [7.01, 9.17, 24.395], [7.144, 0.431, 20.895], [3.228, 2.174, 23.009], [5.757, 9.168, 22.811], [9.591, 3.923, 23.287], [0.462, 0.423, 24.762], [7.136, 7.448, 20.757], [8.478, 9.172, 23.001], [0.897, 3.764, 16.844], [4.639, 9.065, 19.14], [4.34, 7.426, 23.299], [7.374, 9.266, 18.94], [8.158, 7.422, 24.818], [2.903, 3.924, 24.821], [4.623, 7.421, 21.174], [5.715, 3.926, 24.77], [1.879, 3.916, 20.952], [8.156, 3.924, 24.813], [1.753, 9.172, 24.394], [9.889, 3.902, 21.173], [0.461, 7.423, 24.762], [4.6, 0.494, 20.969], [7.544, 9.681, 15.502], [6.052, 5.668, 20.664], [4.704, 5.698, 19.171], [0.824, 2.156, 20.694], [0.504, 5.668, 22.805], [7.172, 3.9, 20.915], [1.754, 5.671, 24.393], [7.01, 5.674, 24.394], [1.895, 7.419, 21.058], [4.702, 9.893, 15.141], [1.525, 6.58, 16.882], [9.591, 0.424, 23.289], [3.226, 9.176, 23.009], [2.902, 0.424, 24.824], [3.227, 5.675, 23.007], [0.501, 2.171, 22.807], [8.157, 0.422, 24.816], [4.342, 0.424, 23.3], [9.927, 2.136, 19.245], [8.662, 7.391, 19.32], [0.709, 9.122, 20.691], [6.035, 9.181, 20.594], [4.343, 3.926, 23.298], [8.558, 4.036, 17.331], [3.318, 3.973, 19.468], [4.593, 3.933, 21.151], [0.503, 9.169, 22.807], [8.474, 2.173, 23.0], [1.755, 2.173, 24.393], [2.9, 7.424, 24.822], [0.77, 5.665, 20.726], [6.071, 9.391, 16.566], [7.367, 5.564, 19.049], [9.034, 7.306, 17.27], [8.136, 7.574, 12.448], [10.128, 6.049, 14.968], [1.6, 3.473, 12.258], [1.839, 0.344, 20.9], [3.803, 1.02, 15.69], [7.418, 2.173, 19.032], [10.441, 7.487, 16.059], [3.542, 6.572, 15.076], [10.164, 1.972, 13.479], [6.109, 3.787, 17.344], [5.43, 1.776, 16.164], [6.587, 0.364, 10.612], [2.257, 5.048, 15.918], [7.631, 1.37, 9.583], [5.837, 7.564, 16.074], [9.341, 1.672, 16.17], [3.253, 0.355, 17.309], [9.713, 3.513, 15.924], [2.205, 5.712, 19.247], [8.19, 1.079, 14.252]]}, "structure_after_r2SCAN": {"cell_angstrom": [10.5, 10.5, 30.0], "elements": "O O Si O O O O O O O Si O O O Si Si O O Si Si O O Si Si O O Si O Si Si O Si Si Si Si Si O Si Si O Si O Si O O O O O Si O O O O O O Si O O O O O O O Si O O Si O O O O O O Hf Hf Hf O O O Hf O O O O O Hf O O O Hf Hf Hf O O O Hf O O O O O Hf O O O O O O O Hf O O O O Hf O Hf O O Hf Hf O O O Hf O O O O O Hf O Hf Hf Hf Hf O Hf O O O Hf O Hf Te O O O O O O Te O Te O O La O Te Te O O O O Te O La", "tags": "10100010110100101111011010000011100011111111101011110000100000100001011122112221211122111112122221211212212122121111121221112222222111121112222111111111111111111111111", "positions_angstrom": [[8.428, 8.765, 10.047], [10.096, 2.97, 6.1], [1.107, 9.83, 11.274], [10.276, 7.886, 8.223], [8.275, 9.634, 7.58], [0.673, 5.413, 7.342], [8.173, 4.339, 10.506], [6.567, 9.819, 5.435], [1.35, 6.822, 9.805], [1.374, 0.781, 11.914], [7.968, 6.648, 6.449], [7.206, 5.206, 12.999], [10.433, 0.871, 7.645], [6.603, 4.826, 8.441], [6.837, 6.643, 12.367], [10.237, 1.318, 6.09], [5.027, 3.688, 13.237], [6.247, 1.73, 12.135], [5.15, 2.918, 11.83], [1.741, 4.715, 11.165], [8.426, 7.992, 5.593], [3.856, 2.165, 11.184], [6.322, 4.331, 14.044], [3.906, 7.888, 7.999], [2.638, 6.04, 11.646], [9.047, 0.356, 5.466], [1.273, 0.52, 8.476], [5.052, 3.951, 6.62], [8.095, 9.594, 5.967], [8.754, 8.41, 8.532], [7.264, 3.298, 14.77], [2.604, 7.398, 10.669], [3.183, 2.638, 9.761], [2.573, 0.771, 5.936], [4.541, 2.48, 7.07], [5.128, 10.182, 6.1], [2.254, 8.717, 11.561], [0.51, 2.176, 12.167], [8.722, 8.894, 11.636], [5.64, 7.262, 13.29], [6.738, 4.898, 10.06], [3.43, 4.74, 17.191], [5.25, 6.986, 14.892], [2.646, 4.146, 9.916], [0.195, 4.891, 10.657], [2.347, 10.496, 7.371], [5.729, 5.398, 15.134], [4.578, 6.407, 7.85], [9.628, 3.787, 10.121], [10.08, 2.402, 10.818], [6.496, 6.359, 10.784], [5.609, 3.929, 10.681], [7.896, 7.128, 8.018], [5.435, 1.147, 6.782], [3.135, 2.264, 6.274], [9.962, 4.317, 7.062], [7.863, 10.232, 12.064], [4.354, 2.448, 8.677], [2.32, 7.533, 7.76], [6.473, 6.124, 6.092], [8.878, 5.3, 6.339], [1.109, 0.936, 5.255], [3.822, 7.999, 9.675], [0.96, 6.769, 8.236], [9.624, 3.639, 8.509], [4.681, 8.892, 6.985], [5.628, 5.337, 7.243], [1.93, 1.775, 9.247], [3.78, 10.468, 5.176], [10.26, 9.178, 11.922], [9.705, 9.474, 19.18], [0.942, 9.958, 9.65], [5.684, 5.928, 22.774], [6.939, 2.426, 24.355], [8.65, 4.153, 19.439], [5.944, 2.464, 20.589], [8.408, 5.93, 22.96], [5.685, 2.427, 22.773], [5.647, 0.678, 24.73], [3.233, 7.646, 19.58], [5.646, 7.683, 24.73], [9.76, 0.68, 21.109], [2.262, 2.396, 19.182], [9.859, 5.873, 19.246], [0.392, 4.179, 24.722], [9.524, 7.679, 23.248], [2.029, 9.308, 19.09], [9.783, 7.669, 21.052], [4.818, 2.898, 18.966], [3.172, 0.527, 19.323], [8.608, 0.73, 19.431], [6.941, 9.425, 24.355], [7.082, 0.614, 20.742], [3.16, 2.43, 22.97], [5.688, 9.424, 22.772], [9.522, 4.179, 23.247], [0.393, 0.678, 24.722], [7.085, 7.746, 20.685], [8.409, 9.428, 22.962], [0.859, 4.228, 16.725], [4.538, 9.301, 19.157], [4.272, 7.682, 23.26], [7.194, 9.432, 18.671], [8.089, 7.677, 24.778], [2.834, 4.179, 24.782], [4.557, 7.663, 21.139], [5.646, 4.181, 24.73], [1.82, 4.153, 20.933], [8.087, 4.179, 24.774], [1.684, 9.428, 24.355], [9.826, 4.138, 21.124], [0.392, 7.679, 24.722], [4.531, 0.759, 20.921], [7.772, 10.154, 16.132], [5.989, 5.937, 20.649], [4.672, 5.955, 19.141], [0.766, 2.4, 20.661], [0.435, 5.923, 22.766], [7.099, 4.156, 20.852], [1.686, 5.926, 24.354], [6.941, 5.929, 24.355], [1.828, 7.702, 21.028], [5.191, 10.515, 15.049], [1.579, 7.019, 16.927], [9.522, 0.68, 23.249], [3.157, 9.431, 22.969], [2.833, 0.679, 24.784], [3.158, 5.93, 22.968], [0.432, 2.427, 22.768], [8.088, 0.677, 24.777], [4.273, 0.68, 23.261], [9.872, 2.376, 19.19], [8.635, 7.555, 19.273], [0.626, 9.39, 20.648], [5.924, 9.409, 20.6], [4.274, 4.181, 23.258], [8.523, 4.323, 17.288], [3.24, 4.221, 19.447], [4.531, 4.198, 21.117], [0.434, 9.424, 22.767], [8.405, 2.428, 22.961], [1.686, 2.428, 24.354], [2.832, 7.679, 24.783], [0.714, 5.911, 20.711], [6.194, 9.53, 16.866], [7.332, 5.844, 19.03], [9.124, 7.513, 17.25], [8.129, 7.629, 12.408], [10.344, 6.632, 14.862], [1.572, 3.471, 12.24], [1.779, 0.595, 20.853], [3.856, 1.249, 15.589], [7.355, 2.441, 18.984], [10.521, 7.938, 16.108], [3.724, 7.074, 15.32], [10.066, 1.984, 13.409], [5.987, 4.188, 17.383], [5.07, 2.557, 16.039], [6.541, 0.396, 10.751], [2.289, 5.498, 15.931], [7.501, 1.355, 9.612], [6.293, 7.837, 15.849], [9.5, 2.075, 16.105], [3.468, 0.549, 17.263], [9.676, 3.913, 15.86], [2.14, 5.965, 19.252], [8.139, 1.204, 14.435]]}, "run_times": ["melt and quench of 2 cells with the learned potential PET-MAD, 64 runs (167 atoms): 2,096 to 5,328 s each on 4 vCPUs (AMD EPYC, Intel Xeon).", "r²SCAN relaxation, 128 runs (167 atoms): 142 to 1,165 s each on 16 vCPUs (AMD EPYC, Intel Xeon).", "HSE06 single point, 4 runs (167 atoms): 651 to 1,505 s each on 16 vCPUs (AMD EPYC, Intel Xeon)."]}